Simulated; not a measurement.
{"property": "adsorption energy", "adsorbate": "SiH2(NMe2)2", "adsorbate_name": "bis(dimethylamino)silane", "adsorbate_formula": "C4H14N2Si", "surface": "Ru(0001), with a full layer of H in fcc hollows", "series": ["Adsorption of the dimethylaminosilanes on Ru(0001), with a full layer of H in fcc hollows, changing the number of amino groups", "Adsorption of the disubstituted silanes, SiH2X2, on Ru(0001), with a full layer of H in fcc hollows, changing the group X", "Adsorption of SiH2(NMe2)2 on Ru(0001), changing how the surface is ended"], "definition": "The energy of the slab with one adsorbate, less those of the relaxed clean slab and the free adsorbate, so that a negative one means binding. It has no zero-point, thermal or spin–orbit term.", "method": "Plane-wave PAW DFT, with a dipole correction and Gaussian smearing of 0.2 eV, extrapolated to none. r²SCAN+rVV10 relaxed the slabs at a cutoff of 570 eV with a shifted 2×2 mesh, and their energies are single points with a shifted 3×3 mesh. rev-vdW-DF2 and vdW-DF2 each relaxed the lowest structure and its references again, with no search of its own (so a looser form may be lower in it) and with the slab scaled to its own lattice, at 510 eV (570 for vdW-DF2). The free adsorbate is in a box, at Γ with 0.01 eV of smearing, relaxed from a conformer that the learned potential OrbMol chose. The DFT code's cutoffs are the middle of a smooth edge, and its single points have its search for lower electronic states. The slab's runs have no spin.", "slab": "The slab was cut from the bulk crystal, with 4 atomic layers. The lowest 2 are held at the bulk's places. Its cell has 64 Ru and 16 H, and one adsorbate on one side, which is 0.99 per nm².", "search": "The learned potential PET-MAD with D3 and another learned potential proposed poses from 240 starts and 48 further moves. DFT took a few steps in 10 trials, and went on to relax 4. The search was for the whole molecule, and didn't look for its reactions, whose products may lie much lower. Starts were put in contact, so a barrier may lie between the gas and a structure here.", "known_errors": "This sort of face wasn't checked against measurements. On others r²SCAN+rVV10 mostly bound small adsorbates too strongly, with mean errors of 23% for atoms, radicals and CO on bare metals, 31% for other molecules there and 41% on bare conducting compounds. Against the RPA on its own structures, on Cu, Ru, Mo and TiN, r²SCAN+rVV10 bound molecules more strongly by 0.42 eV on average (44%, in 38 cases), and atoms and radicals by 0.45 eV (12%, in 17). rev-vdW-DF2 did so by 21% and 13%. In 70 random cases, two searches that were at least as thorough as this one differed by over 0.05 eV in five (by up to 1.2 eV, or about 50%), and in a sixth only one of them found a minimum with the molecule whole. So a lower structure is missed in a few per cent or more. In 25 cases, 1.3 to 2 times the area moved the energy by 0.02 eV on average (1%), and 0.19 at most. On ten metallic faces two more held layers moved CO's and O's energies by 0.06 eV on average (2%), and by 0.13 at most.", "adsorption_energy_eV": {"r²SCAN+rVV10": -0.64, "rev-vdW-DF2": -0.55, "vdW-DF2": -0.51}, "agreement": "The 3 functionals agree on the sign. They span 0.13 eV, or 20% of r²SCAN+rVV10's value.", "log10_of_the_desorption_rate_per_s": {"about": "Only an estimate, which takes the binding energy for the barrier. Its prefactor of 1e16 per second is assumed, and could be off by two or three powers of ten. Each 0.1 eV of error in the energy is about another, and r²SCAN+rVV10 mostly binds too strongly, so the true rate is probably higher, and may lie outside the range. A reaction may come first.", "150 °C": {"r²SCAN+rVV10": 8, "range_over_the_functionals": [8, 10]}, "300 °C": {"r²SCAN+rVV10": 10, "range_over_the_functionals": [10, 12]}}, "in_r²SCAN+rVV10": {"geometry": {"about": "A bond here is a distance within 0.4 Å of the sum of two covalent radii, or 0.3 Å with H.", "binding": "No atom of it is within bonding distance of the surface, and it has no ordinary hydrogen bond.", "pair_that_comes_nearest_to_a_bond_ang": {"adsorbate N to surface Ru": 3.42}, "height_of_its_lowest_N_over_the_outermost_Ru_ang": 3.43, "its_most_changed_bonds_free_and_adsorbed_ang": {"Si–N": [[1.712, 1.738], [1.712, 1.716]], "Si–H": [[1.492, 1.481], [1.492, 1.481]]}, "largest_move_in_the_slab_but_for_H_ang": {"Ru": 0.02}, "shortest_distance_to_its_periodic_images_ang": 6.18}, "parts_of_the_energy_eV": {"straining_the_slab": 0.01, "straining_the_adsorbate": 0.05, "between_its_periodic_images_without_the_slab": 0.0, "joining_the_two_in_those_shapes": -0.7}, "rVV10's_term_within_the_whole_eV": -0.49, "bader_charges_e": {"net_on_the_adsorbate's_atoms": 0.07}, "dipole_of_the_free_adsorbate_debye": 0.91, "work_function_clean_and_covered_eV": [5.08, 4.2], "d_band_centre_of_the_clean_site_from_the_fermi_level_eV": {"Ru": -1.82}, "other_relaxed_structures": [{"binding": "No atom of it is within bonding distance of the surface, and it has no ordinary hydrogen bond.", "energy_from_the_same_zero_eV": -0.61}, {"binding": "Its Si is bonded to 2 Ru of the surface; 2 of its H are each bonded to 1 Ru of the surface. Within the slab 2 Ru–H bonds opened and 1 Ru–H bond formed.", "closest_bonds": ["adsorbate Si (which had bonds to 2 H and 2 N) to surface Ru (which had 3 H among its neighbours), 2.39 Å", "adsorbate Si (which had bonds to 2 H and 2 N) to surface Ru (which had 3 H among its neighbours), 2.45 Å"], "energy_from_the_same_zero_eV": -0.54}], "structure": {"about": "In Å, from the slab's nearest atom, with z along the outward normal.", "cell_ang": [[10.788, 0.0, 0.0], [-5.394, 9.343, 0.0], [0.0, 0.0, 28.0]], "adsorbate": ["Si 2.67 1.56 2.80", "H 3.76 0.73 2.25", "H 2.50 2.91 2.21", "C 3.65 0.79 5.27", "N 3.05 1.82 4.45", "C 2.48 2.91 5.22", "H 4.10 0.02 4.64", "H 4.45 1.22 5.90", "H 2.93 0.31 5.94", "H 3.25 3.38 5.84", "H 2.07 3.67 4.55", "H 1.68 2.57 5.89", "C 1.15 -0.72 2.66", "N 1.20 0.71 2.41", "C -0.07 1.36 2.66", "H 0.37 -1.19 2.04", "H 2.10 -1.19 2.40", "H 0.91 -0.95 3.71", "H -0.01 2.42 2.40", "H -0.38 1.28 3.72", "H -0.86 0.91 2.05"], "nearest_atoms_of_the_slab": ["H 0.00 0.00 0.00", "H 1.38 -2.32 0.00", "H 1.35 2.38 0.00", "H -1.32 2.35 0.01", "H 2.73 -0.01 0.00", "H 4.07 2.35 0.00", "H 2.72 4.69 0.01", "H -2.68 0.01 0.01", "H 5.43 0.01 0.01", "H -1.33 -2.33 0.02", "Ru 0.02 -1.54 -1.02", "Ru -1.33 0.79 -1.02", "Ru 2.72 3.13 -1.02", "Ru 4.07 0.79 -1.02", "H 0.02 4.68 0.02", "H 4.07 -2.32 0.02", "Ru 1.37 0.79 -1.00", "Ru 0.02 3.13 -1.02", "Ru 2.72 -1.54 -1.02"]}}, "as_the_other_functionals_relaxed_it": {"rev-vdW-DF2": {"lattice_longer_by_percent": 0.5, "distance_from_its_N_to_Ru_ang": 3.53}, "vdW-DF2": {"lattice_longer_by_percent": 3.6, "distance_from_its_H_to_Ru_ang": 3.33}}, "orbital_levels_from_the_vacuum_eV": {"about": "An empty level within 1.2 eV of the vacuum is left out.", "r²SCAN+rVV10": {"free_adsorbate": {"highest_filled": -5.19}}}, "runs_below": "They are those on the slab with its adsorbate, and any that ran out of memory. The references' had like inputs, and are left out with their warnings. The first steps were stopped after six on purpose, which the DFT code can call a failure.", "run_times": ["relaxations with a learned potential, and not DFT (101 atoms): 44 s on one shared H100.", "search for poses with the learned potential PET-MAD-S 1.6.0 and D3 (101 atoms): 1,524 s on 16 vCPUs (AMD EPYC).", "r²SCAN+rVV10 first steps from several poses in the DFT code, 3 runs (101 atoms): 645 to 1,073 s each on 8 vCPUs (AMD EPYC).", "r²SCAN+rVV10 relaxation, 4 runs (101 atoms): 285 to 1,136 s each on 8 vCPUs (AMD EPYC, Intel Xeon).", "r²SCAN+rVV10 single point, 4 runs (101 atoms): 407 to 781 s each on 8 vCPUs (AMD EPYC, Intel Xeon).", "rev-vdW-DF2 relaxation (101 atoms): 492 s on 8 vCPUs (AMD EPYC).", "rev-vdW-DF2 single point (101 atoms): 102 s on 8 vCPUs (AMD EPYC).", "vdW-DF2 relaxation (101 atoms): 537 s on 8 vCPUs (Intel Xeon).", "vdW-DF2 single point (101 atoms): 239 s on 8 vCPUs (Intel Xeon)."]}